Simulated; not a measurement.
{"material": "amorphous Ga₀.₈In₀.₂O₁.₂₉N₀.₁₄ on 4H-SiC", "family": "amorphous insulators on GaN and silicon carbide", "design": {"channel": "4H-SiC", "host": "Ga", "guest": "In", "share": 0.2, "nitrogen": 0.1}, "what": "one cell of amorphous Ga₀.₈In₀.₂O₁.₂₉N₀.₁₄", "formula": "Ga41In10N7O66", "method": "Quenched from the melt with the learned potential PET-MAD, which also gave the vibrations, and relaxed with its cell in r²SCAN (our DFT code). The gap with vibrations is from one snapshot, so its difference from the gap at rest is noisy. A gap is at Γ. It passes over one filled level for every 20 anions, and up to as many empty ones that are spread over fewer than ten atoms. The optical permittivity is from r²SCAN in VASP.", "check_against_measurements": {"summary": "Barriers for holes were compared with 18 photoemission values from three groups, mostly of simple oxides on GaN. A change of insulator within one group's values was 0.63 eV off, against 1.03 eV for predicting no change, but among the metal oxides alone it was hardly better than predicting no change. Barriers for electrons failed the same check (1.6 eV off, no better than no change), and oxynitrides, the interface's own dipole and the other properties are unchecked.", "properties": {"barrier for holes": {"bar": "missed, with an error in a change of 0.63 eV, where 0.5 was allowed and predicting no change gives 1.03", "least_change_taken_as_resolved": "0.65 eV"}}, "failed": {"barrier for electrons": "an error in a change of 1.63 eV, against a bar of 0.50 and 1.60 for predicting no change"}}, "known_limit": "Against 12 measured cases on GaN and SiC, ten of this method's conduction edges were within about 0.8 eV, as often high as low. MgO's was about 3 eV too low, and that of an oxide of Al and Ti 1.5 eV too high. So a change in the barrier for electrons between insulators was no better than predicting none.", "caveats": ["By our own rule, a cell is partly crystallised if its cations' strongest Bragg peak is over half a perfect crystal's. Glassy ones have 0.15 to 0.4 of it, and some lie between.", "The hybrid's gaps of these glasses can miss those of real films by about 2 eV either way. Silica's is 9.9 eV against a measured 8.9 (Afanas'ev and Stesmans, 2000), and MgO's barriers on GaN are 2.3 eV for holes and 0.1 for electrons, against a measured 1.2 and 2.8 (Supardan and colleagues, 2019)."], "quench_ps": 15.3, "partly_crystallised": false, "density_g_cm3": 5.413, "optical_permittivity_zz": 3.819, "gap_ev": {"r2scan": 2.127, "hse06": 3.123, "dielectric_dependent_pbe0": 3.957, "dielectric_dependent_pbe0_with_vibrations": 3.733}, "cations": {"Ga": {"anions_around": 4.415, "median_bond_angstrom": 1.89}, "In": {"anions_around": 5.5, "median_bond_angstrom": 2.165}}, "largest_force_left_ev_angstrom": 0.042, "structure_from_learned_potential": {"lattice_angstrom": [[11.65, 0.0, 0.0], [0.0, 11.65, 0.0], [0.0, 0.0, 11.65]], "sites_fractional": [["Ga", 0.4131, 0.497, 0.3632], ["O", 0.5631, 0.0333, 0.1944], ["O", 0.301, 0.0336, 0.6176], ["O", 0.1645, 0.131, 0.0343], ["Ga", 0.2459, 0.3805, 0.8852], ["Ga", 0.8238, 0.8224, 0.6981], ["O", 0.963, 0.842, 0.1793], ["In", 0.0675, 0.8844, 0.7923], ["Ga", 0.3183, 0.0882, 0.0507], ["Ga", 0.0607, 0.5557, 0.0771], ["Ga", 0.7247, 0.5117, 0.0284], ["O", 0.1708, 0.2552, 0.8357], ["O", 0.0516, 0.0694, 0.2294], ["O", 0.6039, 0.2904, 0.8592], ["O", 0.1549, 0.4907, 0.9576], ["Ga", 0.5019, 0.3356, 0.9684], ["Ga", 0.8082, 0.9458, 0.4504], ["O", 0.5317, 0.7826, 0.9634], ["Ga", 0.5095, 0.6282, 0.9415], ["Ga", 0.095, 0.2053, 0.1561], ["N", 0.7756, 0.1697, 0.7491], ["Ga", 0.6348, 0.124, 0.0894], ["O", 0.3572, 0.4011, 0.0059], ["O", 0.688, 0.4456, 0.6996], ["O", 0.8892, 0.2352, 0.354], ["O", 0.1859, 0.329, 0.2006], ["O", 0.7984, 0.1299, 0.093], ["In", 0.0738, 0.8292, 0.0445], ["O", 0.0228, 0.1385, 0.5618], ["O", 0.7449, 0.8498, 0.0979], ["In", 0.8945, 0.5034, 0.5659], ["O", 0.9259, 0.9608, 0.674], ["O", 0.9508, 0.7492, 0.7694], ["Ga", 0.8662, 0.2617, 0.0313], ["O", 0.4837, 0.1111, 0.7421], ["O", 0.2087, 0.9852, 0.4199], ["O", 0.9214, 0.4956, 0.7552], ["N", 0.201, 0.5831, 0.1702], ["O", 0.9679, 0.2915, 0.1413], ["Ga", 0.3533, 0.412, 0.6238], ["Ga", 0.495, 0.0624, 0.891], ["O", 0.3391, 0.7688, 0.5288], ["O", 0.7474, 0.8429, 0.5486], ["In", 0.0698, 0.963, 0.5341], ["Ga", 0.1871, 0.9867, 0.2643], ["Ga", 0.6131, 0.3581, 0.2378], ["In", 0.633, 0.8661, 0.2427], ["Ga", 0.2924, 0.2454, 0.2818], ["Ga", 0.2443, 0.7142, 0.2528], ["Ga", 0.9144, 0.6243, 0.8589], ["O", 0.5592, 0.5005, 0.281], ["O", 0.7533, 0.6113, 0.8993], ["O", 0.0064, 0.6338, 0.5177], ["O", 0.7619, 0.9718, 0.3057], ["O", 0.9411, 0.1995, 0.9064], ["Ga", 0.2766, 0.1256, 0.4913], ["O", 0.7535, 0.8801, 0.8294], ["O", 0.7641, 0.4213, 0.2247], ["Ga", 0.2888, 0.5378, 0.0468], ["Ga", 0.1412, 0.4663, 0.2908], ["O", 0.8092, 0.3914, 0.9682], ["O", 0.7581, 0.6744, 0.6674], ["O", 0.1369, 0.7324, 0.3681], ["O", 0.3842, 0.6614, 0.3189], ["Ga", 0.7101, 0.5777, 0.3006], ["Ga", 0.6753, 0.5864, 0.7643], ["O", 0.1575, 0.0411, 0.7902], ["Ga", 0.346, 0.8142, 0.9139], ["Ga", 0.8801, 0.1168, 0.6375], ["N", 0.9633, 0.6671, 0.0143], ["O", 0.9541, 0.8844, 0.4268], ["O", 0.5688, 0.4938, 0.9981], ["O", 0.3747, 0.968, 0.9556], ["In", 0.3015, 0.1696, 0.7425], ["O", 0.8654, 0.319, 0.5689], ["Ga", 0.628, 0.4421, 0.5524], ["O", 0.5206, 0.6116, 0.7817], ["Ga", 0.4652, 0.7538, 0.4203], ["Ga", 0.8542, 0.7215, 0.1376], ["N", 0.4712, 0.4317, 0.51], ["In", 0.8883, 0.0015, 0.1862], ["In", 0.1919, 0.6439, 0.5176], ["O", 0.9822, 0.9721, 0.9437], ["O", 0.6194, 0.2663, 0.5728], ["Ga", 0.7634, 0.2378, 0.4594], ["O", 0.426, 0.1327, 0.4247], ["Ga", 0.6915, 0.6933, 0.5167], ["Ga", 0.2982, 0.8808, 0.6338], ["O", 0.3574, 0.6576, 0.9705], ["Ga", 0.6613, 0.8677, 0.9594], ["N", 0.3122, 0.0911, 0.2141], ["Ga", 0.6132, 0.208, 0.7252], ["O", 0.8563, 0.6815, 0.3001], ["O", 0.7243, 0.623, 0.1388], ["O", 0.6303, 0.7242, 0.3558], ["O", 0.1789, 0.2132, 0.3964], ["Ga", 0.9103, 0.3772, 0.2707], ["O", 0.5347, 0.6886, 0.5537], ["O", 0.999, 0.5002, 0.2123], ["Ga", 0.0834, 0.1285, 0.8959], ["O", 0.2491, 0.4973, 0.4058], ["O", 0.4162, 0.3349, 0.3072], ["O", 0.3755, 0.8059, 0.7534], ["O", 0.5868, 0.2764, 0.1038], ["Ga", 0.4443, 0.0385, 0.2969], ["O", 0.4769, 0.8911, 0.3407], ["O", 0.1855, 0.8118, 0.9127], ["O", 0.0232, 0.4053, 0.4009], ["Ga", 0.9779, 0.7283, 0.3864], ["O", 0.3009, 0.5672, 0.6419], ["O", 0.3056, 0.2602, 0.5847], ["Ga", 0.4983, 0.2735, 0.451], ["O", 0.1455, 0.8345, 0.6329], ["In", 0.8218, 0.3457, 0.7835], ["O", 0.7849, 0.0881, 0.513], ["N", 0.7358, 0.5368, 0.468], ["Ga", 0.0241, 0.2529, 0.4497], ["O", 0.3612, 0.3699, 0.776], ["In", 0.8158, 0.047, 0.8822], ["Ga", 0.4219, 0.6739, 0.6677], ["O", 0.2149, 0.8551, 0.1761], ["O", 0.6362, 0.2599, 0.3608], ["N", 0.6367, 0.0317, 0.956], ["O", 0.4137, 0.1829, 0.9655]]}, "structure_after_r2scan": {"lattice_angstrom": [[11.579, 0.114, 0.14], [0.114, 11.418, -0.112], [0.14, -0.112, 11.978]], "sites_fractional": [["Ga", 0.4122, 0.4946, 0.3645], ["O", 0.5649, 0.032, 0.1915], ["O", 0.3123, 0.0311, 0.6123], ["O", 0.1685, 0.1245, 0.0285], ["Ga", 0.2482, 0.3848, 0.8833], ["Ga", 0.8269, 0.8192, 0.6991], ["O", 0.9427, 0.8692, 0.1706], ["In", 0.0697, 0.8817, 0.7895], ["Ga", 0.3247, 0.0909, 0.0525], ["Ga", 0.0608, 0.5644, 0.0789], ["Ga", 0.7188, 0.5238, 0.0283], ["O", 0.1724, 0.2558, 0.843], ["O", 0.0648, 0.0736, 0.2289], ["O", 0.6118, 0.3055, 0.8571], ["O", 0.1547, 0.498, 0.9575], ["Ga", 0.5096, 0.3398, 0.9757], ["Ga", 0.7978, 0.9381, 0.4552], ["O", 0.5277, 0.7874, 0.9411], ["Ga", 0.5044, 0.6301, 0.9293], ["Ga", 0.1069, 0.205, 0.1507], ["N", 0.7792, 0.1735, 0.7463], ["Ga", 0.6366, 0.1238, 0.0909], ["O", 0.36, 0.407, 0.9962], ["O", 0.7038, 0.4429, 0.6894], ["O", 0.8932, 0.2049, 0.3428], ["O", 0.196, 0.3281, 0.1969], ["O", 0.7971, 0.1335, 0.1078], ["In", 0.0653, 0.8482, 0.0471], ["O", 0.0255, 0.1318, 0.5566], ["O", 0.7256, 0.8372, 0.0935], ["In", 0.8803, 0.5034, 0.5834], ["O", 0.9254, 0.9569, 0.6727], ["O", 0.9539, 0.7442, 0.7712], ["Ga", 0.8647, 0.2606, 0.0416], ["O", 0.4865, 0.121, 0.7488], ["O", 0.2088, 0.9809, 0.4197], ["O", 0.9201, 0.49, 0.7672], ["N", 0.2025, 0.5851, 0.168], ["O", 0.9743, 0.2878, 0.1403], ["Ga", 0.3492, 0.4088, 0.622], ["Ga", 0.5014, 0.0692, 0.891], ["O", 0.3349, 0.7663, 0.5215], ["O", 0.7428, 0.8408, 0.5581], ["In", 0.0671, 0.9524, 0.5297], ["Ga", 0.1943, 0.9868, 0.2674], ["Ga", 0.6163, 0.3545, 0.2444], ["In", 0.631, 0.8597, 0.2421], ["Ga", 0.2936, 0.2459, 0.287], ["Ga", 0.2436, 0.7136, 0.2558], ["Ga", 0.9162, 0.6266, 0.8668], ["O", 0.5628, 0.5001, 0.2891], ["O", 0.7498, 0.6133, 0.8981], ["O", 0.9998, 0.6245, 0.518], ["O", 0.7508, 0.9672, 0.3166], ["O", 0.9367, 0.2066, 0.9105], ["Ga", 0.2748, 0.1224, 0.4916], ["O", 0.7544, 0.8773, 0.8288], ["O", 0.7688, 0.4141, 0.2461], ["Ga", 0.2886, 0.5447, 0.0427], ["Ga", 0.1435, 0.4676, 0.2826], ["O", 0.8072, 0.3952, 0.9845], ["O", 0.7639, 0.6682, 0.6674], ["O", 0.1318, 0.7264, 0.3699], ["O", 0.3836, 0.6586, 0.3189], ["Ga", 0.7151, 0.5745, 0.3072], ["Ga", 0.6789, 0.5829, 0.7637], ["O", 0.1556, 0.0435, 0.7801], ["Ga", 0.3434, 0.8203, 0.9065], ["Ga", 0.8817, 0.1178, 0.6332], ["N", 0.9611, 0.6764, 0.0177], ["O", 0.9478, 0.8802, 0.4271], ["O", 0.5644, 0.5034, 0.0007], ["O", 0.3771, 0.9755, 0.9469], ["In", 0.2981, 0.1678, 0.7376], ["O", 0.8771, 0.3126, 0.5418], ["Ga", 0.6258, 0.4407, 0.5514], ["O", 0.5206, 0.6018, 0.7749], ["Ga", 0.4643, 0.752, 0.4191], ["Ga", 0.8509, 0.7317, 0.1405], ["N", 0.4684, 0.4293, 0.5094], ["In", 0.8889, 0.0389, 0.231], ["In", 0.1879, 0.6415, 0.5164], ["O", 0.9838, 0.9796, 0.9298], ["O", 0.6186, 0.2654, 0.5724], ["Ga", 0.7674, 0.23, 0.4506], ["O", 0.4252, 0.1297, 0.4228], ["Ga", 0.6878, 0.6923, 0.5212], ["Ga", 0.2976, 0.8777, 0.6293], ["O", 0.3523, 0.6627, 0.9614], ["Ga", 0.6602, 0.8677, 0.9569], ["N", 0.3151, 0.0914, 0.2124], ["Ga", 0.6164, 0.2168, 0.7237], ["O", 0.8551, 0.686, 0.2991], ["O", 0.7296, 0.6176, 0.1487], ["O", 0.6296, 0.7256, 0.3637], ["O", 0.182, 0.2127, 0.3982], ["Ga", 0.9182, 0.3754, 0.2667], ["O", 0.531, 0.6899, 0.5559], ["O", 0.0004, 0.504, 0.2079], ["Ga", 0.083, 0.1275, 0.8953], ["O", 0.2456, 0.4946, 0.4006], ["O", 0.4214, 0.3315, 0.3082], ["O", 0.368, 0.8031, 0.7486], ["O", 0.5948, 0.2836, 0.1062], ["Ga", 0.446, 0.0389, 0.2931], ["O", 0.4702, 0.8873, 0.3332], ["O", 0.1822, 0.825, 0.9177], ["O", 0.0257, 0.3923, 0.3799], ["Ga", 0.9728, 0.7179, 0.3908], ["O", 0.2954, 0.5667, 0.6399], ["O", 0.2948, 0.2591, 0.5859], ["Ga", 0.5002, 0.2688, 0.4514], ["O", 0.1446, 0.8282, 0.63], ["In", 0.8176, 0.3444, 0.8095], ["O", 0.7836, 0.0851, 0.517], ["N", 0.7348, 0.5356, 0.4707], ["Ga", 0.0199, 0.2466, 0.4455], ["O", 0.358, 0.3684, 0.7695], ["In", 0.8169, 0.0479, 0.8755], ["Ga", 0.42, 0.6675, 0.6669], ["O", 0.2098, 0.8524, 0.1795], ["O", 0.6381, 0.2511, 0.3615], ["N", 0.6429, 0.0372, 0.9554], ["O", 0.4292, 0.1877, 0.981]]}, "run_times": ["r²SCAN and HSE06 on the channel's crystal in our DFT code (8 atoms): 8 s on 16 vCPUs (Intel Xeon).", "melt, quench and vibrations of the glass with PET-MAD, 6 runs (124 atoms): 2,770 to 3,298 s each on 4 vCPUs (AMD EPYC).", "r²SCAN relaxation of the glass in our DFT code, 6 runs (124 atoms): 160 to 546 s each on 16 vCPUs (AMD EPYC, Intel Xeon).", "levels of the glass in our DFT code, once with HSE06 and twice with dielectric-dependent PBE0, 6 runs (124 atoms): 528 to 2,396 s each on 16 vCPUs (AMD EPYC, Intel Xeon).", "melt and quench of the insulator on the channel with PET-MAD, 10 runs (301 atoms): 838 to 1,819 s each on 16 vCPUs (AMD EPYC, Intel Xeon).", "r²SCAN relaxation of the stack in our DFT code, 10 runs (397 atoms): 209 to 415 s each on 16 vCPUs (AMD EPYC, Intel Xeon)."]}